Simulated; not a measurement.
{"formula": "Ti3Ru4In", "space_group": "R-3m", "property": "optical response and colour of a metal", "method": {"name": "r²SCAN", "program": "dft", "known_error": "In our tests on 21 metals, its reflectance near 633 nm missed the measured one by 4 percentage points in the median, but by 19 to 28 in copper, TiN and AuAl₂, and in an earlier test by 38 in VN."}, "notes": ["The spectrum is that of independent particles, without local fields or spin–orbit coupling. The free electrons' damping isn't calculated, but taken as 0.1 eV. The transitions between bands are smeared by 0.1 eV, and their lifetimes, which would smooth peaks and dips, are left out.", "A reflectance is a flat surface's at normal incidence, and the colour is that of its mirror reflection in daylight. They and ε are means over polarisations. The film is free-standing and has that mean ε, and the sunlight is AM1.5G. The sphere is far smaller than the wavelength, and a value for a range is a mean over photon energy.", "The lowest plasmon is taken as the first energy at which ε₁ rises through zero with an ε₂ under 2, or under 5 if that zero is sharp. The strongest peak of energy loss can lie far higher. Over 8 eV ε₁ often grazes zero, so the plasmon can be many eV wide, and another zero could have counted. Its energy hasn't been tested against measurement."], "structure": {"cell": {"a": 4.389, "c": 21.412}, "sites": [["Ti", "3a", 0, 0, 0], ["Ti", "6c", 0, 0, 0.2486], ["Ru", "6c", 0, 0, 0.119], ["Ru", "6c", 0, 0, 0.3715], ["In", "3b", 0, 0, 0.5]], "relaxed_in": "r²SCAN", "starting_structure": "a guess, made by putting other elements into another crystal's structure, and relaxing or resizing it with learned potentials"}, "values": {"unscreened_plasma_energy_of_free_electrons_eV": 3.74, "polarisation_of_plasmon_and_onset": "none, as they are those of the mean ε", "lowest_plasmon_eV": 13.78, "interband_onset_eV": null, "reflectance_percent": {"450 nm": 59, "550 nm": 59, "633 nm": 58, "650 nm": 57}, "permittivity_at_633_nm": {"ε1": 24, "ε2": 35}, "interband_ε2": {"0.5 eV": 34, "0.75 eV": 9.0, "1 eV": 8.6, "1.25 eV": 18, "1.5 eV": 27, "2 eV": 37, "3 eV": 31, "5 eV": 11}, "colour_CIELAB": {"L*": 81, "a*": 0, "b*": 0, "C*": 0}, "sunlight_absorbed_by_an_opaque_piece_percent": 44, "daylight_through_a_10_nm_film_percent": 11, "width_of_hyperbolic_range_eV": 0.0, "absorption_of_a_small_sphere_in_water_um2_per_um3": {"400 to 700 nm": 6.8, "700 to 1350 nm": 2.2}, "mean_interband_ε2_from_800_to_2500_nm": 16}, "ground_state": {"method": "r²SCAN", "program": "dft", "energy_above_hull_meV_per_atom": 9, "magnetic_order": "none"}, "notes_on_the_results": {"notes": ["The free electrons' plasma energy is 3.74 eV (3.7 across c and 3.8 along c). The mean ε₁ first rises through zero at 0.77 eV, but with an ε₂ of 12 that is too damped to count as a plasmon. The lowest zero that is sharp, or has little loss, is the plasmon at 13.78 eV.", "Up to 8 eV, the mean ε₂ of the transitions between bands has a local peak of 38 at 2.1 eV. It is already over 1 at 0.3 eV, the lowest energy that is looked at, so no onset is given. A clear window, in which it stays under 1 just above the plasmon, is looked for only where the plasmon lies under 5 eV.", "Between 0.5 and 5 eV, a small sphere of it in water absorbs with its most prominent peak at 0.77 eV, where its cross-section for each volume is 6.7 μm² per μm³ and ε is −1.8 + 11i for the polarisation that absorbs most. By 5 eV that cross-section has risen further, to 40. The sphere's plasmon needs ε₁ near −3.5 and a small ε₂."]}, "run_times": {"this_property": ["r²SCAN single point with independent-particle optics (8 atoms, 500 k-points, 129 bands, k·p interpolation between the k-points): 72 s on 4 vCPUs (AMD EPYC)."]}}